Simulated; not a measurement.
{"formula": "CuCrTiS4", "space_group": "Pnma", "property": "effective masses", "method": {"name": "r²SCAN without spin–orbit coupling or phonons, as the bare bands' conductivity masses, averaged over each edge's carriers at 300 K", "program": "The DFT code and BoltzTraP2 26.3.1", "known_error": "We have no test on magnets, whose masses depend strongly on the functional."}, "notes": ["A carrier's mass is the harmonic mean over directions.", "The distance to the next band is the least at one k-point, among the states within 0.1 eV of the edge.", "The moments are held in their order, which a real crystal may have lost at 300 K. Another order, even of nearly the same energy, can halve or double a heavy mass.", "The remaining notes are on the crystal's structure and ground state.", "r²SCAN can choose the wrong magnetic order, or give one to a crystal that really has none."], "caution": "Some of these results are doubtful; see the notes after them.", "values": {"electron_mass_mₑ": 2.9, "electron_masses_by_direction_mₑ": {"along b": 2.8, "along a": 3.0, "along c": 3.0}, "electron_density_of_states_mass_mₑ": 6.0, "effective_density_of_conduction_states_at_300_K_per_cm3": 3.6e+20, "distance_to_the_next_conduction_band_of_its_spin_eV": 0.0, "hole_mass_mₑ": 0.59, "hole_masses_by_direction_mₑ": {"along a": 0.47, "along b": 0.58, "along c": 0.8}, "hole_density_of_states_mass_mₑ": 0.52, "effective_density_of_valence_states_at_300_K_per_cm3": 9.5e+18, "distance_to_the_next_valence_band_of_its_spin_eV": 0.05}, "structure": {"cell": {"a": 11.894, "b": 7.087, "c": 5.753}, "sites": [["Cu", "4c", 0.0951, 0.25, 0.4066], ["Cr", "4a", 0, 0, 0], ["Ti", "4c", 0.2489, 0.25, 0.0376], ["S", "4c", 0.0852, 0.25, 0.7892], ["S", "4c", 0.4179, 0.25, 0.2631], ["S", "8d", 0.168, 0.5081, 0.2426]], "relaxed_in": "r²SCAN", "starting_structure": "a calculated one from the Materials Project"}, "ground_state": {"method": "r²SCAN", "program": "dft", "energy_above_hull_meV_per_atom": 59, "magnetic_order": "antiferromagnetic"}, "notes_on_the_results": {"notes": ["The gap of these bands, 0.49 eV, is well under HSE06's, 1.03, but HSE06 can overstate the gaps of such compounds, so either may be the nearer.", "The real crystal may be a metal, without these band edges.", "The magnetic cell is twice as large as the crystal's primitive cell. That folds the bands, so the next band can be the same one, brought from another wavevector.", "The remaining notes are on the crystal's structure and ground state.", "The crystal lies 59 meV per atom above another structure of this formula, one from the Materials Project in space group Imma.", "Without a U, the gap in r²SCAN of a compound with moments on an open d shell can be several times too narrow."]}, "run_times": {"this_property": ["r²SCAN single point with band energies, 9 runs (56 atoms, 48 k-points, spin-polarised): from 2.8 min (bands at 16 k-points) to 24 min (bands at 160 k-points) on 16 vCPUs (Intel Xeon), summing to 2.1 h.", "BoltzTraP2, band interpolation and Boltzmann transport (56 atoms, 34 bands, 462 irreducible k-points): 10 s on 4 vCPUs (AMD EPYC).", "Together these used 34 vCPU-hours."]}}